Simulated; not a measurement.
{"formula": "VMoB", "space_group": "Pnma", "property": "orbital make-up of the electronic states", "method": {"name": "r²SCAN, with Löwdin's projections of the states", "program": "our DFT code", "known_error": "In our tests on 61 crystals, our DFT code and VASP agreed within 0.05 eV on a centre and 1 point on a share nine times in ten, but another choice of orbitals often changes a share by 10 to 60% of itself, and typically moves a centre by 0.1 eV, or by 0.3 for an early metal's d and 0.7 for a metal's p."}, "notes": ["Our DFT code projects the states on free atoms' orbitals, made orthogonal by Löwdin's method, and our own script averages over energy, so counts and shares are approximate.", "A shell's centre is the mean energy of the middle 80% of its filled states, over all its element's atoms, and its marks are the means around their 10% and 90% points. Its count includes its share of the bonds, so a formally empty shell has one too.", "Energies are from the Fermi level, and states are counted down to −17 eV. A shell may have gaps between its marks, so its centre is a mean and needn't be a level. Weight in a distant band can pull a mark far out, and the centre too.", "Densities of states are of both spins, and are converged to about 5%, except beside narrow peaks and in dips. Those at the Fermi level are averaged over about 0.1 eV, so beside a steep edge they take in its tail.", "The rest of the states lies in shells that aren't named, such as most elements' outer s, or in no orbital, as between the atoms. Most metals' empty p shells aren't projected on, so their neighbours' counts and shares take in part of that weight."], "values": {"filled_shells": {"V 3d": {"electrons_per_atom": 3.9, "centre_eV": -2.28, "lower_mark_eV": -5.2, "upper_mark_eV": -0.7}, "Mo 4d": {"electrons_per_atom": 5.2, "centre_eV": -3.0, "lower_mark_eV": -6.2, "upper_mark_eV": -1.1}, "B 2p": {"electrons_per_atom": 2.6, "centre_eV": -3.58, "lower_mark_eV": -5.5, "upper_mark_eV": -1.6}}, "states_at_the_fermi_level_per_eV_per_atom": 0.33, "mean_states_per_eV_per_atom_in_ranges_from_the_fermi_level": {"−1.5 to 0 eV": 0.56, "−0.3 to 0 eV": 0.32, "0 to 0.3 eV": 0.34, "0 to 1.5 eV": 0.56}, "shares_at_the_fermi_level_percent": {"V 3d": 49, "Mo 4d": 42, "B 2p": 6, "the rest": 4}, "states_at_the_fermi_level_per_eV_per_atom_of_its_element": {"V 3d": 0.48, "Mo 4d": 0.42, "B 2p": 0.055}}, "structure": {"cell": {"a": 5.912, "b": 3.105, "c": 7.326}, "sites": [["V", "4c", 0.1415, 0.25, 0.0584], ["Mo", "4c", 0.0324, 0.25, 0.674], ["B", "4c", 0.262, 0.25, 0.3574]], "relaxed_in": "r²SCAN", "starting_structure": "a calculated one from the Alexandria database"}, "ground_state": {"method": "r²SCAN", "program": "our DFT code", "energy_above_hull_meV_per_atom": 51, "magnetic_order": "none"}, "notes_on_the_results": {"notes": ["Within 1.5 eV of the Fermi level the density of states, per eV and atom and averaged over about 0.1 eV, is highest (1.05) at −1.40 eV. Within 1.5 eV of the Fermi level it is lowest (0.30) at −0.50 eV."]}, "run_times": {"this_property": ["Our DFT code, r²SCAN single point with density of states (12 atoms, 330 k-points, 2,079-point k-mesh for the density of states): 20 s on 16 vCPUs (AMD EPYC)."]}}